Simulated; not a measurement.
{"formula": "SrNiTeO6", "space_group": "P312", "property": "refractive index and optical absorption", "method": {"name": "r²SCAN+U by independent particles, moved to HSE06's gap, without excitons, local fields, phonons or spin–orbit coupling", "program": "dft"}, "notes": ["If p, d or f levels of Te form a band edge, spin–orbit coupling mixes them, which can brighten a weak or forbidden transition, though not one that parity forbids, and can shrink the spread between polarisations.", "The onsets share the error of HSE06's gap. In our tests on eight compounds of Cr, Fe, Co or Ni without moments, HSE06's gap was always wider than the measured one, by 0.5 to 2.3 eV, about as much as it lay above plain r²SCAN's.", "Coordinates of k are in the reciprocal axes of the conventional cell.", "The remaining notes are on the crystal's structure and ground state.", "In a compound of low-spin Fe, Co or Ni without moments, the gap in r²SCAN+U can be too wide as well as too narrow."], "caution": "Some of these results are doubtful; see the notes after them.", "structure": {"cell": {"a": 5.012, "c": 5.459}, "sites": [["Sr", "1a", 0, 0, 0], ["Ni", "1d", "1/3", "2/3", 0.5], ["Te", "1f", "2/3", "1/3", 0.5], ["O", "6l", 0.0079, 0.3811, 0.6956]], "relaxed_in": "r²SCAN+U (U = 2.4 eV on Ni)", "starting_structure": "a calculated one from the Alexandria database"}, "values": {"refractive_index_at_long_wavelengths": 2.13, "electronic_permittivity": 4.54, "refractive_index_at_589_nm": 2.26, "refractive_index_at_589_nm_by_polarisation": {"across c": 2.35, "along c": 2.07}, "birefringence_at_long_wavelengths": 0.21, "birefringence_at_589_nm": 0.281, "abbe_number": 10, "onset_of_direct_absorption_at_1_per_μm_eV": 3.33, "onset_above_band_gap_eV": 0.12, "onset_of_direct_absorption_at_10_per_μm_eV": 3.47, "direct_absorption_at_589_nm_per_μm": 0, "efficiency_of_an_ideal_solar_cell_0.5_μm_thick_by_direct_absorption_percent": 2.1}, "ground_state": {"method": "r²SCAN+U", "program": "dft", "energy_above_hull_meV_per_atom": 5, "magnetic_order": "none"}, "notes_on_the_results": {"notes": ["The shift to HSE06's gap, of 1.29 eV, is probably set by d or f levels. It would then be false for the other transitions, and this spectrum far from the real one.", "Every transition is moved up by 1.29 eV, which makes the least direct gap 3.25 eV, as in HSE06. The band gap in HSE06 is 3.21 eV, and without phonons nothing is absorbed between the two.", "The transition across r²SCAN+U's least direct gap, at a point near k = (0.66, −0.33, 0.07), is weak: its Kane energy 2|p|²/m is 0.03 eV, as a mean over polarisations (0.00 across c and 0.10 along c). The first transition at that point whose mean Kane energy is 1 eV or more lies 2.31 eV higher.", "Some polarisation reaches 1 per μm at 3.27 eV, and at 3.37 eV all of them do, a spread of 0.10 eV. By axis, it is first reached at 3.37 eV across c and 3.27 eV along c.", "Up to 10 eV, the mean ε₂, smoothed, has peaks of 7.5 at 3.9 eV, 3.4 at 5.2 eV, 4.9 at 6.1 eV and 1.6 at 8.9 eV.", "If this gap lies between the filled and the empty d levels of Ni, HSE06 may overstate it, since in pyrite it sets such levels over 1 eV farther apart than GW does (Zhang and Jiang, 2021, Front. Chem. 9, 747972). The onsets would then be too high, and the index too low."], "on_the_method": {"known_error": "In our test on pyrite, in which so large a shift was set by d levels, this method put the edge of absorption over 1 eV too high."}}, "run_times": {"this_property": ["HSE06 single point with band energies (9 atoms, 81 k-points, bands at 6 k-points): 21 s on 16 vCPUs (AMD EPYC).", "r²SCAN+U single point with independent-particle optics, 2 runs (9 atoms, 448 k-points): 25 s (1 k-point for the optics, 24 empty bands) and 4.0 min (37 empty bands) on 4 vCPUs (AMD EPYC).", "Together these used 23 vCPU-minutes."]}}